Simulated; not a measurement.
{"formula": "K2CaCu3F12", "space_group": "C2/m", "property": "magnetic ground state among collinear orders", "method": {"name": "r²SCAN", "program": "dft", "known_error": "On oxides and halides that come out as metals without a U in our tests, it told rightly whether a magnet has a net moment or is an antiferromagnet in 25 of 44, and gave moments to 32 of 38 that have no magnetic order. Its competing phases and elements may have used any of our builds. Put on one zero, their energies agreed within 0.13 meV per atom in nine of ten, but about one magnetic run in fifty ended in another state."}, "notes": ["The moments are spins alone, and a site's is that within a sphere whose radius is about 0.4 of its atom's shortest bond.", "A label such as Cu2 counts that element's sites, in the structure's order.", "The polarisation is averaged over about 0.1 eV.", "Without a U, r²SCAN can turn an insulating oxide or halide with moments into a metal.", "r²SCAN can give a metal moments that are too large, or that the real one lacks, and can choose the wrong order."], "caution": "Some of these results are doubtful; see the notes after them.", "structure": {"cell": {"a": 11.814, "b": 7.428, "c": 6.94, "beta": 122.31}, "sites": [["K", "4i", 0.3834, 0, 0.6247], ["Ca", "2a", 0, 0, 0], ["Cu", "2c", 0, 0, 0.5], ["Cu", "4e", 0.25, 0.25, 0], ["F", "4i", 0.119, 0, 0.4021], ["F", "4i", 0.2988, 0, 0.0952], ["F", "8j", 0.0924, 0.1883, 0.7177], ["F", "8j", 0.1442, 0.244, 0.1269]], "relaxed_in": "r²SCAN", "starting_structure": "a calculated one from the Alexandria database"}, "values": {"magnetic_order": "ferrimagnetic", "kind_of_order_is_decided_in_this_method": false, "net_moment_μB_per_formula_unit": 1.41, "magnetisation_T": 0.064, "site_moments_μB": {"Cu2": 1.03, "Cu1": -1.07, "F2": 0.13, "F1": -0.11, "F4": 0.1}, "spin_polarisation_at_fermi_level_percent": 48, "list_of_orders": [{"order": "spins opposed in 2/3 of the Cu–Cu pairs at 3.66 Å, 1/3 at 5.91 Å and 2/3 at 6.34 Å", "energy_meV_per_magnetic_atom": -22}, {"order": "the ground state's order (spins opposed in 2/3 of the Cu–Cu pairs at 3.66 Å, 2/3 at 5.91 Å and 2/3 at 6.34 Å)", "energy_meV_per_magnetic_atom": -22}, {"order": "spins opposed in 2/3 of the Cu–Cu pairs at 3.66 Å, 1/3 at 5.91 Å and 1/3 at 6.34 Å", "energy_meV_per_magnetic_atom": -13.3}, {"order": "spins opposed in 2/3 of the Cu–Cu pairs at 3.66 Å, 2/3 at 5.91 Å and 1/3 at 6.34 Å", "energy_meV_per_magnetic_atom": -13.2}, {"order": "parallel spins", "energy_meV_per_magnetic_atom": 0}]}, "ground_state": {"method": "r²SCAN", "program": "dft", "energy_above_hull_meV_per_atom": 18}, "notes_on_the_results": {"notes": ["By their coarse meshes of k-points, the list's energies can be several meV off.", "The crystal's relaxation began in space group R-3m with 18 atoms in the primitive cell, and didn't keep that symmetry.", "The magnetic order is undecided, since the lowest states are too close to rank with confidence. One of them has opposed spins and no net moment, and the values are for another. Spins are opposed in all of the Cu1–Cu2 pairs at 3.64 Å and in none of the Cu2–Cu2 pairs at 3.71 Å. The pairs that F bridges at over 140° are Cu–F–Cu at 3.64 Å (145°), all opposed; and Cu–F–Cu at 3.71 Å (144°), all parallel.", "This is the lowest state found from eight collinear starts. The list's distances and energies, per Cu, are from rougher runs with fewer k-points, on the structure relaxed from parallel spins. With the two compared states relaxed and with the full k-points, this state lies 33 meV per Cu below parallel spins. The list leaves out further states, from −4.3 up.", "By our own fit to the orders' energies, the Cu–Cu pairs at 3.66 Å favour opposed spins, yet this order has 1/3 of them parallel. So a non-collinear order, which this search leaves out, is likely to be lower on the undistorted crystal, although this order's distortion can make up for that.", "The ground state's Fermi level lies about 0.5 eV above a gap of about 0.4 eV, with 1 electron between them for every 18 atoms. It isn't a half-metal: the majority spin has a gap of 0.88 eV, but the Fermi level lies 0.07 eV above it."]}}